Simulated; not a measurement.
{"formula": "Mg8PdIn2", "space_group": "Immm", "property": "plasma frequency and Fermi velocity", "method": {"name": "r²SCAN", "program": "The DFT code and BoltzTraP2 26.3.1", "known_error": "In our tests on 28 metals, its plasma frequencies missed the measured ones by 13% in the median and were mostly too high, most of all in the magnets Fe and FeSn, at 1.7 and 2.6 times the measured."}, "notes": ["BoltzTraP2 interpolated the bands from 2800 irreducible k-points. The sums over the Fermi surface are at 300 K, without spin–orbit coupling. The plasma frequency is Drude's, unscreened. All electrons are taken to have one mean free path λ, which isn't calculated. Correlations that make electrons heavier are left out."], "caution": "The crystal's structure or ground state is in some doubt; see the notes after the results.", "values": {"plasma_frequency_eV": 5.45, "rms_fermi_velocity_1e5_m_per_s": 8.41, "resistivity_times_mean_free_path_1e-16_ohm_m2": 14.8, "lowest_plasma_frequency_eV": 5.21, "highest_plasma_frequency_eV": 5.71, "resistivity_times_mean_free_path_along_best_axis_1e-16_ohm_m2": 13.6, "resistivity_times_mean_free_path_along_worst_axis_1e-16_ohm_m2": 15.7}, "structure": {"cell": {"a": 4.847, "b": 6.744, "c": 14.391}, "sites": [["Mg", "4g", 0, 0.2367, 0], ["Mg", "4i", 0, 0, 0.1797], ["Mg", "8l", 0, 0.2399, 0.3649], ["Pd", "2b", 0, 0.5, 0.5], ["In", "4j", 0.5, 0, 0.3198]], "relaxed_in": "r²SCAN", "starting_structure": "a calculated one from the Alexandria database"}, "ground_state": {"method": "r²SCAN", "program": "dft", "energy_above_hull_meV_per_atom": 16, "magnetic_order": "none"}, "notes_on_the_results": {"notes": ["The plasma frequency is 5.71 eV along a, 5.43 along c and 5.21 along b, with a root mean square of 5.45. On their own k-mesh, these sums have 0.34 states per eV and atom at the Fermi level.", "The resistivity times λ is 13.6 × 10⁻¹⁶ Ω m² along a, 15.4 along b and 15.7 along c, with a harmonic mean of 14.8.", "The remaining notes are on the crystal's structure and ground state.", "Another structure of this formula, one from Alexandria in space group I4/mmm, lies 12 meV per atom below the crystal."]}, "run_times": {"this_property": ["r²SCAN single point with band energies, 10 runs (11 atoms, 192 k-points): from 8 s (bands at 65 k-points) to 30 s (bands at 1,400 k-points) on 16 vCPUs, summing to 2.7 min.", "BoltzTraP2, band interpolation and Boltzmann transport, 5 runs (11 atoms): from 8 s (5 bands, 65 irreducible k-points) to 45 s (6 bands, 2,800 irreducible k-points) on 4 vCPUs (Intel Xeon), summing to 87 s.", "Together these used 49 vCPU-minutes."]}}